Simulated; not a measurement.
{"what": "Modifying a surface, as before an etch: added Cl, on Mo(110), with half a layer of O in threefold hollows (2×1)", "coverage": "16 Cl atoms in the cell, which is 14.3 per nm², or 1 for each (1×1) cell of the unreconstructed face", "series": "The coverage changes, through 4, 8, 12 and 16 in the cell.", "method": "Plane-wave PAW DFT in our DFT code, with a smooth cutoff centred on 570 eV, a Γ-centred 3×3 mesh, a dipole correction, and Gaussian smearing of 0.2 eV, extrapolated to zero. Slabs and gases were relaxed in r²SCAN+rVV10. RPBE and rev-vdW-DF2 are single points on the r²SCAN+rVV10 structures and lattice, and of those only rev-vdW-DF2 has dispersion. The cell keeps the untreated lattice, so a modified layer can be strained. Energies have no zero-point, thermal or spin–orbit terms, and none is a barrier. Each slab's energy had a search for lower electronic states, spin-polarised ones included. Each gas is the lowest of a few shapes, in each functional's own lowest spin, which needn't be the measured ground state.", "starting_surface": "Mo₆₄O₈, over 111.8 Å². The slab was cut from the bulk crystal, with 4 atomic layers. The lowest 2 are held at the bulk's places. The pattern of O is borrowed from W(110).", "search": "Basin hopping with short anneals, on the learned potentials PET-MAD-XS and PET-MAD-S (1.6), which have no spin, tried 23,667 structures, with the added atoms on the surface, in its bonds and beneath it. From the lowest, 400 more were tried on another learned potential. In at least one round the lowest there didn't count, as part of its layer had come off or stood too high. The lowest structures on like materials, at a neighbouring coverage (after a further search) and with other added elements were also tried here, first on a learned potential. The structure shown was missed by this coverage's own search, and found by a further search from a neighbouring coverage's lowest. The surface's own atoms could move, but none was added or lost. A structure didn't count if a molecule had come off, if two like added atoms had bonded, if one lay among the held atoms, or if it stood over 6 Å above the starting top. DFT calculated 28 of them and relaxed 13, with PET-MAD-S choosing the optimiser's steps. DFT ranked them without spin, apart from the few that had a search for lower states, and then tried 23 of the others again with spin. The lowest in this cell needn't be the real surface's form, nor one that it can reach.", "known_errors": "This kind's check against measurements passed for structures, and missed for energies and levels. In r²SCAN+rVV10, 25 bond lengths of adatoms on metals, Si and Ge were off by a mean 1.3% (0.03 Å), and the commonest site was right in all 30 layers, though for I on Ni(100) the lowest structure was a rebuilt one, and not the measured overlayer. It overbound H, O, Cl and I on metals by a mean 12% of the bond to the free atom (0.41 eV in 14 cases, against a mark of 8%), and by 28% in the four with a halogen. On those 14, rev-vdW-DF2 erred by 12% and RPBE by 5%. They take the lowest calculated coverage, which can be below the measured one. In r²SCAN+rVV10, eight changes of a work function, ionisation energy or electron affinity were off by a mean 38% (0.51 eV, against a mark of 25%), and 11 of 12 measured signs were right. The largest error was 87% (2.6 eV), for O on diamond, where the search found a rebuilt layer that the real surface needn't have. Against nine measured enthalpies of reactions among main-group gases, the bare electronic energies were off by a mean 2% (0.16 eV) in r²SCAN+rVV10, 8% in RPBE, 5% in rev-vdW-DF2 and 2% in HSE06. Against four of tungsten's fluorides, which also lack spin–orbit coupling, r²SCAN+rVV10 overbound by a mean 7% (0.9 eV). Removal energies haven't been checked against measurements, and aren't etch rates. They can jump by several eV between coverages, with how well the hole heals. Of about 1,600 whose remaining atoms another calculation also reached, a fifth were over 10% lower with the rest in its lowest known form. RPBE's removal energies can be far below the others'. In one test each on Si, TiN and HfO₂, relaxing the slabs in RPBE at its own volume raised them by 1, 5 and 19% (up to 0.65 eV), which closed under a fifth of that difference. A second search, twice as hard and from another seed, ended over 0.05 eV a cell above or below the first in 3 of 78 plain overlayers, and in 33 of 76 rebuilt layers. Those 33 differed by a median 3% of the mean reaction energy (0.04 eV), and four by over 10%. On the same structures and one k-point, VASP differed from our DFT code by a mean 0.7% in both 173 reaction energies (0.01 eV) and 100 removal energies (0.03 eV). Lower structures can still have been missed. A rebuilt layer's shift of levels depends on the structure that its search ended in, which all the methods share. In 76 such layers a second search moved it by a mean 22% (0.24 eV) in r²SCAN+rVV10, and by up to 2 eV, with a change of sign. It moved 78 plain overlayers' shifts by a mean 4%, and seven of those by 0.05 to 0.5 eV.", "lowest_structure_in_r²SCAN+rVV10": "Back bonds broken in the cell: 23. Added atoms that lie beneath a neighbour: 3. The starting surface's adsorbed O counts among its own atoms, so an O's hop to another site also breaks back bonds. Atoms other than H, N, O, S and halogens that lie over 1.2 Å from the starting places that they best match: 3 Mo (up to 7.0 Å; 3 lifted by over 1.5 Å, and at most 5.6). New bonds among the surface's own atoms: 12 Mo–O and 2 Mo–Mo.", "reaction_energies_eV (negative is downhill)": [{"reaction": "1/2 Cl₂(g) → Cl(surface)", "mean_from_the_starting_surface": {"r²SCAN+rVV10": -1.74, "RPBE": -1.12, "rev-vdW-DF2": -1.54}, "methods_on_its_sign": "they agree", "mean_from_12_to_16_in_the_cell": {"r²SCAN+rVV10": -1.31, "RPBE": -0.87, "rev-vdW-DF2": -1.18}}, {"reaction": "Cl(g) → Cl(surface)", "mean_from_the_starting_surface": {"r²SCAN+rVV10": -3.05, "RPBE": -2.41, "rev-vdW-DF2": -2.96}, "methods_on_its_sign": "they agree"}, {"reaction": "HCl(g) → Cl(surface) + 1/2 H₂(g)", "mean_from_the_starting_surface": {"r²SCAN+rVV10": -0.78, "RPBE": -0.21, "rev-vdW-DF2": -0.68}, "methods_on_its_sign": "they agree"}], "taking_off_an_atom": {"about": "The energy to take one atom of the surface into the gas, alone or with ligands from within 5 Å. PET-MAD-S ranked up to 12 unlike atoms that have enough within that reach, mostly with only their own and the nearest others, and DFT relaxed what the easiest of those left behind. That had no further search, so each value is an upper bound on its reaction's energy in this cell. A lone atom was taken from a modified site. Bonds and moves are net changes, since a like atom can drop into the hole. Only these products were tried.", "from_this_surface": [{"leaves_as": "MoCl₂(g)", "its_unpaired_electrons_in_r²SCAN+rVV10": 4, "energy_eV": {"r²SCAN+rVV10": 4.07, "RPBE": 3.11, "rev-vdW-DF2": 4.26}, "methods_on_the_sign": "they agree", "bonds_cut": {"Mo–Mo": 2, "Mo–Cl": 4}, "its_ligands": "It had 2 of its 2 ligands already.", "atoms_tried": 2, "largest_move_of_the_rest_Å": 0.76}, {"leaves_as": "MoO₂Cl₂(g)", "its_unpaired_electrons_in_r²SCAN+rVV10": 0, "energy_eV": {"r²SCAN+rVV10": 3.14, "RPBE": 0.63, "rev-vdW-DF2": 2.78}, "methods_on_the_sign": "they agree", "bonds_cut": {"Mo–O": 6, "Mo–Mo": 2, "Mo–Cl": 3}, "net_bonds_gained_by_the_rest": {"Mo–Mo": 1}, "its_ligands": "It had 3 of its 4 ligands, and took 1 from other atoms.", "atoms_tried": 2, "largest_move_of_the_rest_Å": 5.31}, {"leaves_as": "MoOCl₄(g)", "its_unpaired_electrons_in_r²SCAN+rVV10": 0, "energy_eV": {"r²SCAN+rVV10": 3.06, "RPBE": 0.86, "rev-vdW-DF2": 2.37}, "methods_on_the_sign": "they agree", "bonds_cut": {"Mo–O": 3, "Mo–Mo": 2, "Mo–Cl": 4}, "net_bonds_gained_by_the_rest": {"Mo–Mo": 2}, "its_ligands": "It had 4 of its 5 ligands, and took 1 from other atoms.", "atoms_tried": 2, "largest_move_of_the_rest_Å": 0.92}], "from_the_starting_surface": [{"leaves_as": "Mo(g)", "its_unpaired_electrons_in_r²SCAN+rVV10": 6, "energy_eV": {"r²SCAN+rVV10": 7.58, "RPBE": 6.87, "rev-vdW-DF2": 8.26}, "methods_on_the_sign": "they agree", "bonds_cut": {"Mo–Mo": 6, "Mo–O": 1}, "atoms_tried": 2, "largest_move_of_the_rest_Å": 0.36}]}, "the_modified_layer": {"about": "All in r²SCAN+rVV10, as means over each group. For the surface's own atoms, two numbers are the values before and after the modification. Bonds are judged by distance. A back bond joins two of the starting surface's atoms, other than H and terminal groups, and counts as broken once it's 25% longer or another atom has gone into it. ICOHP (more negative for a stronger covalent bond, and not a bond energy) and the bond order ICOBI come from our DFT code's own, still provisional projection, and compare only between bonds of the same elements. Bader's charges are left out where their basins are in doubt. Löwdin's depend on the projection, and show only trends.", "added_atoms": [{"atoms": "5 Cl, bonded to 3 Mo", "height_over_those_Å": 1.76, "Bader_charge_e": -0.53, "Löwdin_charge_e": -0.17, "Cl–Mo": {"length_Å": 2.538, "range_Å": [2.4, 2.82], "ICOHP_eV": -2.1, "ICOBI": 0.31}}, {"atoms": "5 Cl, bonded to 1 Mo", "height_over_those_Å": 0.88, "Bader_charge_e": -0.48, "Löwdin_charge_e": -0.27, "Cl–Mo": {"length_Å": 2.292, "range_Å": [2.28, 2.33], "ICOHP_eV": -4.52, "ICOBI": 0.84}}, {"atoms": "3 Cl, bonded to 2 Mo", "height_over_those_Å": 1.75, "Bader_charge_e": -0.49, "Löwdin_charge_e": -0.19, "Cl–Mo": {"length_Å": 2.416, "range_Å": [2.36, 2.45], "ICOHP_eV": -2.93, "ICOBI": 0.46}}, {"atoms": "2 Cl, bonded to 3 Mo, with at least one of those over 0.6 Å above it", "height_over_those_Å": -0.21, "Bader_charge_e": -0.51, "Löwdin_charge_e": -0.15, "Cl–Mo": {"length_Å": 2.537, "range_Å": [2.42, 2.63], "ICOHP_eV": -2.18, "ICOBI": 0.36}}, {"atoms": "1 Cl, bonded to 2 Mo, with at least one of those over 0.6 Å above it", "height_over_those_Å": -0.25, "Bader_charge_e": -0.51, "Löwdin_charge_e": -0.22, "Cl–Mo": {"length_Å": 2.462, "range_Å": [2.43, 2.49], "ICOHP_eV": -2.84, "ICOBI": 0.48}}], "lowest_and_highest_added_atom_over_the_starting_top_Å": [0.16, 5.9], "mean_distance_to_the_nearest_like_added_atom_Å": {"Cl": 3.16}, "the_surface's_atoms": [{"atoms": "4 Mo, bonded to 1 Cl of the added atoms", "rise_Å": -0.01, "Bader_charge_e": [0.43, 0.81], "change_of_Löwdin_charge_e": 0.16, "back_bonds_an_atom": {"before": 7.2, "kept": 6.5, "broken": 0.8, "new": {"O": 0.5}}, "kept_back_bonds": {"to": "Mo, O", "length_Å": [2.578, 2.617], "ICOHP_eV": [-2.46, -2.15], "ICOBI": [0.552, 0.494]}}, {"atoms": "5 Mo, bonded to 2 Cl of the added atoms", "rise_Å": 0.2, "Bader_charge_e": [0.47, 0.64], "change_of_Löwdin_charge_e": 0.02, "back_bonds_an_atom": {"before": 7.4, "kept": 6.2, "broken": 1.2, "new": {"O": 0.2, "Mo": 0.4}}, "kept_back_bonds": {"to": "Mo, O", "length_Å": [2.649, 2.689], "ICOHP_eV": [-2.23, -2.14], "ICOBI": [0.541, 0.516]}}, {"atoms": "2 Mo, bonded to 3 Cl of the added atoms", "rise_Å": -0.05, "Bader_charge_e": [0.62, 0.87], "change_of_Löwdin_charge_e": 0.04, "back_bonds_an_atom": {"before": 8.0, "kept": 5.5, "broken": 2.5, "new": {"Mo": 0.5}}, "kept_back_bonds": {"to": "Mo, O", "length_Å": [2.618, 2.633], "ICOHP_eV": [-2.14, -2.18], "ICOBI": [0.476, 0.508]}}, {"atoms": "1 lifted Mo, bonded to 3 Cl of the added atoms", "rise_Å": 2.74, "Bader_charge_e": [0.37, 1.72], "change_of_Löwdin_charge_e": 0.66, "size_of_the_Hirshfeld_moment_μB": [0, 0.97], "back_bonds_an_atom": {"before": 7.0, "kept": 3.0, "broken": 4.0, "new": {"O": 2.0, "Mo": 1.0}}, "kept_back_bonds": {"to": "Mo, O", "length_Å": [2.532, 2.585], "ICOHP_eV": [-2.36, -1.96], "ICOBI": [0.431, 0.381]}}, {"atoms": "1 lifted Mo, bonded to 5 Cl of the added atoms", "rise_Å": 4.64, "Bader_charge_e": [0.62, 1.72], "change_of_Löwdin_charge_e": 0.45, "size_of_the_Hirshfeld_moment_μB": [0, 0.9], "back_bonds_an_atom": {"before": 8.0, "kept": 1.0, "broken": 7.0, "new": {"Mo": 2.0}}, "kept_back_bonds": {"to": "O", "length_Å": [2.047, 2.018], "ICOHP_eV": [-3.61, -4.05], "ICOBI": [0.469, 0.515]}}, {"atoms": "1 lifted Mo, bonded to 6 Cl of the added atoms", "rise_Å": 5.63, "Bader_charge_e": [0.37, 1.66], "change_of_Löwdin_charge_e": 0.54, "size_of_the_Hirshfeld_moment_μB": [0, 1.09], "back_bonds_an_atom": {"before": 7.0, "kept": 1.0, "broken": 6.0, "new": {"Mo": 1.0}}, "kept_back_bonds": {"to": "Mo", "length_Å": [2.722, 2.922], "ICOHP_eV": [-2.05, -1.09], "ICOBI": [0.543, 0.383]}}], "broken_back_bonds_in_the_cell": 23, "the_cell's_net_and_summed_absolute_moments_μB": {"after": [0.81, 3.5]}}, "levels_eV": {"work_function_before_and_after": {"r²SCAN+rVV10": [5.17, 6.37], "RPBE": [4.89, 5.96], "rev-vdW-DF2": [5.33, 6.13]}, "its_change": {"r²SCAN+rVV10": 1.19, "RPBE": 1.06, "rev-vdW-DF2": 0.81}}, "other_structures": {"others_that_r²SCAN+rVV10_relaxed_to_within_0.01_to_0.2_eV_a_cell": 0, "some_with_other_sites_or_bonds (which needn't be the next lowest)": [{"r²SCAN+rVV10_energy_above_this_one_eV_a_cell": 0.4, "added_atoms": "5 Cl bonded to 3 Mo; 4 Cl bonded to 1 Mo; 3 Cl bonded to 2 Mo; 2 Cl bonded to 2 Mo, with at least one of those over 0.6 Å above it; 1 Cl bonded to 1 Mo, with at least one of those over 0.6 Å above it; 1 Cl bonded to 3 Mo, with at least one of those over 0.6 Å above it. Broken bonds of the surface's own: 22. New ones: 12."}, {"r²SCAN+rVV10_energy_above_this_one_eV_a_cell": 0.45, "added_atoms": "5 Cl bonded to 1 Mo; 5 Cl bonded to 3 Mo; 3 Cl bonded to 2 Mo; 2 Cl bonded to 2 Mo, with at least one of those over 0.6 Å above it; 1 Cl bonded to 3 Mo, with at least one of those over 0.6 Å above it. Broken bonds of the surface's own: 22. New ones: 10."}, {"r²SCAN+rVV10_energy_above_this_one_eV_a_cell": 1.93, "added_atoms": "6 Cl bonded to 1 Mo; 4 Cl bonded to 2 Mo; 2 Cl bonded to 2 Mo, with at least one of those over 0.6 Å above it; 2 Cl bonded to 3 Mo; 1 Cl bonded to 3 Mo, with at least one of those over 0.6 Å above it; 1 Cl bonded to 4 Mo, with at least one of those over 0.6 Å above it. Broken bonds of the surface's own: 32. New ones: 10."}]}, "structure": {"about": "Relaxed in r²SCAN+rVV10, in Cartesian Å, and without its 32 deepest atoms.", "cell": [[10.891, 0.0, 0.0], [-3.63, 10.268, 0.0], [0.0, 0.0, 27.0]], "added": ["Cl 3.67 6.75 15.71", "Cl 0.67 8.16 15.53", "Cl 3.39 10.08 15.48", "Cl 6.22 6.09 13.64", "Cl 3.51 4.13 13.62", "Cl 1.41 6.59 12.81", "Cl 4.61 8.80 12.76", "Cl 1.51 9.76 12.57", "Cl 1.75 4.22 10.84", "Cl 7.71 6.17 10.62", "Cl 0.27 1.41 10.50", "Cl 8.66 3.34 10.47", "Cl -1.46 8.80 10.38", "Cl 6.60 1.00 10.30", "Cl 5.44 3.86 10.30", "Cl 3.38 1.42 9.97"], "others": ["Mo 2.55 8.35 14.26", "Mo 3.97 6.35 13.34", "Mo 2.80 7.99 11.37", "O 4.01 6.31 11.32", "O 1.41 8.38 9.92", "O 6.61 8.70 9.86", "O 3.98 8.78 9.81", "O -0.26 6.11 9.76", "Mo 3.65 5.58 9.59", "Mo -1.81 5.22 8.74", "Mo 7.97 7.73 8.72", "Mo -0.11 7.77 8.67", "Mo 6.29 5.45 8.66", "Mo 7.01 2.72 8.65", "Mo 1.74 2.44 8.65", "Mo 1.01 5.11 8.64", "Mo 6.96 10.25 8.64", "Mo 8.01 0.13 8.61", "Mo 2.66 7.62 8.61", "Mo 5.33 7.80 8.61", "Mo 9.97 2.56 8.61", "O 2.87 4.08 8.43", "O -0.25 9.71 7.76", "O 5.22 2.23 7.75", "Mo 3.59 1.27 6.57", "Mo -1.83 9.05 6.56", "Mo -0.04 3.87 6.49", "Mo 5.41 3.87 6.48", "Mo -0.94 6.43 6.48", "Mo 8.15 3.90 6.48", "Mo 0.89 1.31 6.46", "Mo 9.05 1.35 6.45", "Mo 7.24 6.45 6.43", "Mo 6.32 8.99 6.42", "Mo 3.61 9.01 6.42", "Mo 4.50 6.37 6.42", "Mo 2.68 3.86 6.41", "Mo 1.79 6.43 6.40", "Mo 6.41 1.28 6.39", "Mo 0.96 8.92 6.37"]}, "run_times": ["r²SCAN+rVV10 relaxation of the starting surface in our DFT code, with other functionals' single points (72 atoms): 2,544 s on 16 vCPUs (Intel Xeon).", "r²SCAN+rVV10 relaxations of a gas in our DFT code, with other functionals' single points, 8 runs (1 to 6 atoms): 29 to 2,196 s each on 8 vCPUs (AMD EPYC, Intel Xeon).", "relaxations with the treatment undone, on the learned potential PET-MAD-S (1.6): 25 s on 32 vCPUs (AMD EPYC 9755).", "r²SCAN+rVV10 relaxations of the surfaces that products leave behind, in our DFT code, with other functionals' single points, 2 runs (71 to 83 atoms): 2,763 to 15,273 s each on 32 vCPUs (AMD EPYC 9755, Intel Xeon).", "basin hopping on the learned potentials PET-MAD-XS and PET-MAD-S (1.6), 5 runs (88 atoms): 1,302 to 4,397 s each on 16 vCPUs (AMD EPYC, Intel Xeon).", "random changes to structures, with no calculation, 2 runs: 5 to 6 s each on 4 vCPUs (Intel Xeon).", "relaxations with a learned potential, and not DFT, 6 runs (88 atoms): 2 to 113 s each on one shared H100.", "r²SCAN+rVV10 relaxations of a coverage's candidates in our DFT code, with other functionals' single points, 6 runs (88 atoms): 4,080 to 16,113 s each on 32 vCPUs (AMD EPYC, AMD EPYC 9755, Intel Xeon 6975P-C)."]}